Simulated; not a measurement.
{"formula": "Na3PrCl6", "space_group": "R3", "property": "band gap", "method": {"name": "HSE06, without phonons or spin–orbit coupling", "program": "our DFT code"}, "notes": ["Real 4f levels can lie within the gap, and absorb light below it.", "Coordinates of k are in the reciprocal axes of the conventional cell.", "The remaining notes are on the crystal's structure and ground state.", "Pr is calculated as trivalent, with its 4f electrons held in the core, so their moment and levels are left out. Its PAW file is pslibrary's, regenerated with an added f projector that was set by agreement with VASP."], "structure": {"cell": {"a": 6.992, "c": 18.769}, "sites": [["Na", "3a", 0, 0, 0], ["Na", "3a", 0, 0, 0.2013], ["Na", "3a", 0, 0, 0.4978], ["Pr", "3a", 0, 0, 0.697], ["Cl", "9b", 0.0036, 0.699, 0.6001], ["Cl", "9b", 0.0295, 0.3598, 0.7666]], "relaxed_in": "r²SCAN+rVV10", "starting_structure": "a calculated one from the Alexandria database"}, "values": {"band_gap_eV": 6.41, "gap_type": "indirect", "valence_top_at": "Γ", "conduction_bottom_at": "zone-boundary point k = (0, 0.5, 1)", "least_direct_gap_eV": 6.48, "least_direct_gap_at": "zone-boundary point k = (0, 0.5, 1)"}, "ground_state": {"method": "r²SCAN+rVV10", "program": "our DFT code", "energy_above_hull_meV_per_atom": 54, "band_gap_eV": 5.53, "magnetic_order_without_4f_moments": "none"}, "notes_on_the_results": {"on_the_method": {"known_error": "In our tests on 19 halides to which it gave over 6 eV, HSE06 was 2 eV narrower than the measured gap on average."}}, "run_times": {"this_property": ["Our DFT code, HSE06 single point with band energies (10 atoms, 25 k-points, bands at 4 k-points): 81 s on 16 vCPUs (Intel Xeon)."]}}